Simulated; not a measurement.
{"material": "amorphous InYO₃ on GaN", "family": "amorphous insulators on GaN and silicon carbide", "design": {"channel": "GaN", "host": "Y", "guest": "In", "share": 0.5, "nitrogen": 0}, "what": "one periodic stack of amorphous InYO₃ and GaN(0001), with two interfaces", "formula": "Ga120In22Y22H18N120O75", "method": "Quenched from the melt with the learned potential PET-MAD, and partly relaxed in r²SCAN with the channel's inner planes held. The barriers use this stack's line-up, HSE06 edges for the channel, and dielectric-dependent PBE0 edges for the vibrating glass. The channel is two mirrored halves, whose backs are capped with hydrogen and face each other across a gap.", "check_against_measurements": {"summary": "Barriers for holes were compared with 18 photoemission values from three groups, mostly of simple oxides on GaN. A change of insulator within one group's values was 0.63 eV off, against 1.03 eV for predicting no change, but among the metal oxides alone it was hardly better than predicting no change. Barriers for electrons failed the same check (1.6 eV off, no better than no change), and oxynitrides, the interface's own dipole and the other properties are unchecked.", "properties": {"barrier for holes": {"bar": "missed, with an error in a change of 0.63 eV, where 0.5 was allowed and predicting no change gives 1.03", "least_change_taken_as_resolved": "0.65 eV"}}, "failed": {"barrier for electrons": "an error in a change of 1.63 eV, against a bar of 0.50 and 1.60 for predicting no change"}}, "known_limit": "Against 12 measured cases on GaN and SiC, ten of this method's conduction edges were within about 0.8 eV, as often high as low. MgO's was about 3 eV too low, and that of an oxide of Al and Ti 1.5 eV too high. So a change in the barrier for electrons between insulators was no better than predicting none.", "caveats": ["By our own rule, a cell is partly crystallised if its cations' strongest Bragg peak is over half a perfect crystal's. Glassy ones have 0.15 to 0.4 of it, and some lie between.", "The hybrid's gaps of these glasses can miss those of real films by about 2 eV either way. Silica's is 9.9 eV against a measured 8.9 (Afanas'ev and Stesmans, 2000), and MgO's barriers on GaN are 2.3 eV for holes and 0.1 for electrons, against a measured 1.2 and 2.8 (Supardan and colleagues, 2019)."], "quench_ps": 13.8, "partly_crystallised": false, "strongest_bragg_peak_of_the_cations": 0.244, "barriers_ev": {"electrons": -0.693, "holes": 1.555}, "r2scan_gap_at_one_k_point_ev": 1.624, "largest_force_left_ev_angstrom": 0.1, "structure_from_learned_potential": {"lattice_angstrom": [[9.567, 5.524, 0.0], [-9.567, 5.524, 0.0], [0.0, 0.0, 47.903]], "sites_fractional": [["Ga", 0.9986, 0.4938, 0.5844], ["Ga", 0.1651, 0.833, 0.5834], ["Ga", 0.0005, 0.9989, 0.5863], ["Ga", 0.1721, 0.3351, 0.5863], ["Ga", 0.3311, 0.6677, 0.5869], ["Ga", 0.3347, 0.1689, 0.5848], ["Ga", 0.5028, 0.502, 0.5865], ["Ga", 0.6653, 0.832, 0.5873], ["Ga", 0.4964, 0.9991, 0.5867], ["Ga", 0.6674, 0.3344, 0.5864], ["Ga", 0.8374, 0.6706, 0.5871], ["Ga", 0.8327, 0.163, 0.5853], ["N", 0.1653, 0.6641, 0.5719], ["N", 0.3338, 0.0011, 0.5718], ["N", 0.1666, 0.1659, 0.5722], ["N", 0.3369, 0.5036, 0.5729], ["N", 0.499, 0.8334, 0.573], ["N", 0.5024, 0.3366, 0.5724], ["N", 0.6684, 0.6679, 0.5732], ["N", 0.8314, 0.9963, 0.5727], ["N", 0.6659, 0.1659, 0.5731], ["N", 0.8343, 0.5019, 0.5725], ["N", 0.9988, 0.8341, 0.5716], ["N", 0.0011, 0.3275, 0.5719], ["Ga", 0.1669, 0.6661, 0.5314], ["Ga", 0.334, 0.0005, 0.5314], ["Ga", 0.1663, 0.1663, 0.5318], ["Ga", 0.334, 0.5006, 0.5321], ["Ga", 0.5, 0.8333, 0.5323], ["Ga", 0.5006, 0.3342, 0.5318], ["Ga", 0.6671, 0.667, 0.5323], ["Ga", 0.833, 0.999, 0.532], ["Ga", 0.6664, 0.1665, 0.5321], ["Ga", 0.8333, 0.5007, 0.5319], ["Ga", 0.9992, 0.8333, 0.5314], ["Ga", 0.0004, 0.3321, 0.5315], ["N", 0.0, 0.5, 0.5181], ["N", 0.1667, 0.8333, 0.5181], ["N", 0.0, 0.0, 0.5181], ["N", 0.1667, 0.3333, 0.5181], ["N", 0.3333, 0.6667, 0.5181], ["N", 0.3333, 0.1667, 0.5181], ["N", 0.5, 0.5, 0.5181], ["N", 0.6667, 0.8333, 0.5181], ["N", 0.5, 0.0, 0.5181], ["N", 0.6667, 0.3333, 0.5181], ["N", 0.8333, 0.6667, 0.5181], ["N", 0.8333, 0.1667, 0.5181], ["Ga", 0.0, 0.5, 0.4773], ["Ga", 0.1667, 0.8333, 0.4773], ["Ga", 0.0, 0.0, 0.4773], ["Ga", 0.1667, 0.3333, 0.4773], ["Ga", 0.3333, 0.6667, 0.4773], ["Ga", 0.3333, 0.1667, 0.4773], ["Ga", 0.5, 0.5, 0.4773], ["Ga", 0.6667, 0.8333, 0.4773], ["Ga", 0.5, 0.0, 0.4773], ["Ga", 0.6667, 0.3333, 0.4773], ["Ga", 0.8333, 0.6667, 0.4773], ["Ga", 0.8333, 0.1667, 0.4773], ["N", 0.1667, 0.6667, 0.4639], ["N", 0.3333, 1.0, 0.4639], ["N", 0.1667, 0.1667, 0.4639], ["N", 0.3333, 0.5, 0.4639], ["N", 0.5, 0.8333, 0.4639], ["N", 0.5, 0.3333, 0.4639], ["N", 0.6667, 0.6667, 0.4639], ["N", 0.8333, 1.0, 0.4639], ["N", 0.6667, 0.1667, 0.4639], ["N", 0.8333, 0.5, 0.4639], ["N", 0.0, 0.8333, 0.4639], ["N", 1.0, 0.3333, 0.4639], ["Ga", 0.1667, 0.6667, 0.4231], ["Ga", 0.3333, 1.0, 0.4231], ["Ga", 0.1667, 0.1667, 0.4231], ["Ga", 0.3333, 0.5, 0.4231], ["Ga", 0.5, 0.8333, 0.4231], ["Ga", 0.5, 0.3333, 0.4231], ["Ga", 0.6667, 0.6667, 0.4231], ["Ga", 0.8333, 1.0, 0.4231], ["Ga", 0.6667, 0.1667, 0.4231], ["Ga", 0.8333, 0.5, 0.4231], ["Ga", 0.0, 0.8333, 0.4231], ["Ga", 1.0, 0.3333, 0.4231], ["N", 0.0, 0.5, 0.4097], ["N", 0.1667, 0.8333, 0.4097], ["N", 0.0, 0.0, 0.4097], ["N", 0.1667, 0.3333, 0.4097], ["N", 0.3333, 0.6667, 0.4097], ["N", 0.3333, 0.1667, 0.4097], ["N", 0.5, 0.5, 0.4097], ["N", 0.6667, 0.8333, 0.4097], ["N", 0.5, 0.0, 0.4097], ["N", 0.6667, 0.3333, 0.4097], ["N", 0.8333, 0.6667, 0.4097], ["N", 0.8333, 0.1667, 0.4097], ["Ga", 0.0, 0.5, 0.3689], ["Ga", 0.1667, 0.8333, 0.3689], ["Ga", 0.0, 0.0, 0.3689], ["Ga", 0.1667, 0.3333, 0.3689], ["Ga", 0.3333, 0.6667, 0.3689], ["Ga", 0.3333, 0.1667, 0.3689], ["Ga", 0.5, 0.5, 0.3689], ["Ga", 0.6667, 0.8333, 0.3689], ["Ga", 0.5, 0.0, 0.3689], ["Ga", 0.6667, 0.3333, 0.3689], ["Ga", 0.8333, 0.6667, 0.3689], ["Ga", 0.8333, 0.1667, 0.3689], ["N", 0.1667, 0.6667, 0.3555], ["N", 0.3333, 1.0, 0.3555], ["N", 0.1667, 0.1667, 0.3555], ["N", 0.3333, 0.5, 0.3555], ["N", 0.5, 0.8333, 0.3555], ["N", 0.5, 0.3333, 0.3555], ["N", 0.6667, 0.6667, 0.3555], ["N", 0.8333, 1.0, 0.3555], ["N", 0.6667, 0.1667, 0.3555], ["N", 0.8333, 0.5, 0.3555], ["N", 0.0, 0.8333, 0.3555], ["N", 1.0, 0.3333, 0.3555], ["H", 0.3333, 1.0, 0.3342], ["H", 0.1667, 0.1667, 0.3342], ["H", 0.3333, 0.5, 0.3342], ["H", 0.5, 0.8333, 0.3342], ["H", 0.6667, 0.6667, 0.3342], ["H", 0.6667, 0.1667, 0.3342], ["H", 0.8333, 0.5, 0.3342], ["H", 0.0, 0.8333, 0.3342], ["H", 1.0, 0.3333, 0.3342], ["Ga", 0.003, 0.5048, 0.9996], ["Ga", 0.1707, 0.8369, 0.0011], ["Ga", 0.0068, 0.0059, 0.0014], ["Ga", 0.1682, 0.3341, 0.9996], ["Ga", 0.339, 0.668, 0.0012], ["Ga", 0.3433, 0.1763, 0.0001], ["Ga", 0.5084, 0.5031, 0.0012], ["Ga", 0.6673, 0.8353, 0.0024], ["Ga", 0.4997, 0.9991, 0.9989], ["Ga", 0.6725, 0.3381, 0.9997], ["Ga", 0.8385, 0.6766, 0.9982], ["Ga", 0.8383, 0.1692, 0.0], ["N", 0.1713, 0.6693, 0.0131], ["N", 0.3371, 0.0044, 0.0133], ["N", 0.1727, 0.1719, 0.0138], ["N", 0.3375, 0.5004, 0.0132], ["N", 0.5002, 0.8357, 0.0143], ["N", 0.5086, 0.338, 0.0143], ["N", 0.6721, 0.6703, 0.0143], ["N", 0.838, 0.0035, 0.0139], ["N", 0.6685, 0.1677, 0.0124], ["N", 0.8381, 0.5081, 0.0124], ["N", 0.0039, 0.8368, 0.0135], ["N", 0.0034, 0.3382, 0.0132], ["Ga", 0.167, 0.6668, 0.0541], ["Ga", 0.3343, 0.0009, 0.0539], ["Ga", 0.1678, 0.1677, 0.0542], ["Ga", 0.3337, 0.4997, 0.0541], ["Ga", 0.4998, 0.8341, 0.0546], ["Ga", 0.5012, 0.3336, 0.0545], ["Ga", 0.6679, 0.6668, 0.0544], ["Ga", 0.8343, 0.0009, 0.0544], ["Ga", 0.6666, 0.1667, 0.0535], ["Ga", 0.8339, 0.5014, 0.0535], ["Ga", 0.9998, 0.8331, 0.0542], ["Ga", 0.0006, 0.3341, 0.0539], ["N", 0.0, 0.5, 0.0676], ["N", 0.1667, 0.8333, 0.0676], ["N", 0.0, 0.0, 0.0676], ["N", 0.1667, 0.3333, 0.0676], ["N", 0.3333, 0.6667, 0.0676], ["N", 0.3333, 0.1667, 0.0676], ["N", 0.5, 0.5, 0.0676], ["N", 0.6667, 0.8333, 0.0676], ["N", 0.5, 0.0, 0.0676], ["N", 0.6667, 0.3333, 0.0676], ["N", 0.8333, 0.6667, 0.0676], ["N", 0.8333, 0.1667, 0.0676], ["Ga", 0.0, 0.5, 0.1084], ["Ga", 0.1667, 0.8333, 0.1084], ["Ga", 0.0, 0.0, 0.1084], ["Ga", 0.1667, 0.3333, 0.1084], ["Ga", 0.3333, 0.6667, 0.1084], ["Ga", 0.3333, 0.1667, 0.1084], ["Ga", 0.5, 0.5, 0.1084], ["Ga", 0.6667, 0.8333, 0.1084], ["Ga", 0.5, 0.0, 0.1084], ["Ga", 0.6667, 0.3333, 0.1084], ["Ga", 0.8333, 0.6667, 0.1084], ["Ga", 0.8333, 0.1667, 0.1084], ["N", 0.1667, 0.6667, 0.1218], ["N", 0.3333, 1.0, 0.1218], ["N", 0.1667, 0.1667, 0.1218], ["N", 0.3333, 0.5, 0.1218], ["N", 0.5, 0.8333, 0.1218], ["N", 0.5, 0.3333, 0.1218], ["N", 0.6667, 0.6667, 0.1218], ["N", 0.8333, 1.0, 0.1218], ["N", 0.6667, 0.1667, 0.1218], ["N", 0.8333, 0.5, 0.1218], ["N", 0.0, 0.8333, 0.1218], ["N", 1.0, 0.3333, 0.1218], ["Ga", 0.1667, 0.6667, 0.1627], ["Ga", 0.3333, 1.0, 0.1627], ["Ga", 0.1667, 0.1667, 0.1627], ["Ga", 0.3333, 0.5, 0.1627], ["Ga", 0.5, 0.8333, 0.1627], ["Ga", 0.5, 0.3333, 0.1627], ["Ga", 0.6667, 0.6667, 0.1627], ["Ga", 0.8333, 1.0, 0.1627], ["Ga", 0.6667, 0.1667, 0.1627], ["Ga", 0.8333, 0.5, 0.1627], ["Ga", 0.0, 0.8333, 0.1627], ["Ga", 1.0, 0.3333, 0.1627], ["N", 0.0, 0.5, 0.176], ["N", 0.1667, 0.8333, 0.176], ["N", 0.0, 0.0, 0.176], ["N", 0.1667, 0.3333, 0.176], ["N", 0.3333, 0.6667, 0.176], ["N", 0.3333, 0.1667, 0.176], ["N", 0.5, 0.5, 0.176], ["N", 0.6667, 0.8333, 0.176], ["N", 0.5, 0.0, 0.176], ["N", 0.6667, 0.3333, 0.176], ["N", 0.8333, 0.6667, 0.176], ["N", 0.8333, 0.1667, 0.176], ["Ga", 0.0, 0.5, 0.2169], ["Ga", 0.1667, 0.8333, 0.2169], ["Ga", 0.0, 0.0, 0.2169], ["Ga", 0.1667, 0.3333, 0.2169], ["Ga", 0.3333, 0.6667, 0.2169], ["Ga", 0.3333, 0.1667, 0.2169], ["Ga", 0.5, 0.5, 0.2169], ["Ga", 0.6667, 0.8333, 0.2169], ["Ga", 0.5, 0.0, 0.2169], ["Ga", 0.6667, 0.3333, 0.2169], ["Ga", 0.8333, 0.6667, 0.2169], ["Ga", 0.8333, 0.1667, 0.2169], ["N", 0.1667, 0.6667, 0.2302], ["N", 0.3333, 1.0, 0.2302], ["N", 0.1667, 0.1667, 0.2302], ["N", 0.3333, 0.5, 0.2302], ["N", 0.5, 0.8333, 0.2302], ["N", 0.5, 0.3333, 0.2302], ["N", 0.6667, 0.6667, 0.2302], ["N", 0.8333, 1.0, 0.2302], ["N", 0.6667, 0.1667, 0.2302], ["N", 0.8333, 0.5, 0.2302], ["N", 0.0, 0.8333, 0.2302], ["N", 1.0, 0.3333, 0.2302], ["H", 0.3333, 1.0, 0.2515], ["H", 0.1667, 0.1667, 0.2515], ["H", 0.3333, 0.5, 0.2515], ["H", 0.5, 0.8333, 0.2515], ["H", 0.6667, 0.6667, 0.2515], ["H", 0.6667, 0.1667, 0.2515], ["H", 0.8333, 0.5, 0.2515], ["H", 0.0, 0.8333, 0.2515], ["H", 1.0, 0.3333, 0.2515], ["Y", 0.2483, 0.4798, 0.7124], ["In", 0.5102, 0.8272, 0.9363], ["O", 0.449, 0.352, 0.8036], ["O", 0.7867, 0.0214, 0.8006], ["O", 0.1935, 0.3326, 0.6242], ["O", 0.1409, 0.9376, 0.7301], ["Y", 0.7637, 0.3729, 0.8758], ["O", 0.6586, 0.834, 0.9648], ["O", 0.3298, 0.8025, 0.9078], ["O", 0.2587, 0.4804, 0.7994], ["O", 0.9974, 0.3278, 0.6815], ["O", 0.2689, 0.0398, 0.7889], ["Y", 0.5868, 0.947, 0.828], ["In", 0.1979, 0.0264, 0.9453], ["Y", 0.2343, 0.6139, 0.8751], ["O", 0.1786, 0.5114, 0.9147], ["O", 0.8595, 0.2827, 0.906], ["O", 0.0626, 0.8656, 0.8509], ["In", 0.6375, 0.9878, 0.648], ["In", 0.1237, 0.8532, 0.7689], ["O", 0.0139, 0.5178, 0.9605], ["In", 0.4537, 0.6199, 0.7802], ["O", 0.5779, 0.186, 0.8969], ["Y", 0.8127, 0.0756, 0.882], ["O", 0.6624, 0.8641, 0.8599], ["O", 0.128, 0.8301, 0.673], ["In", 0.0044, 0.3462, 0.939], ["Y", 0.5945, 0.4775, 0.7218], ["In", 0.8315, 0.3246, 0.6461], ["O", 0.9362, 0.4307, 0.7998], ["Y", 0.9705, 0.6609, 0.833], ["O", 0.6885, 0.4681, 0.7644], ["In", 0.9612, 0.4831, 0.7037], ["O", 0.3705, 0.4918, 0.6768], ["O", 0.4976, 0.9879, 0.9601], ["O", 0.6287, 0.6753, 0.8058], ["O", 0.6963, 0.5194, 0.8983], ["O", 0.8824, 0.9981, 0.6855], ["O", 0.7321, 0.6677, 0.6888], ["Y", 0.5978, 0.6464, 0.8727], ["O", 0.8324, 0.6998, 0.9592], ["O", 0.2137, 0.7441, 0.7508], ["O", 0.0534, 0.2057, 0.8465], ["O", 0.9318, 0.7777, 0.7907], ["In", 0.7009, 0.8268, 0.7032], ["O", 0.3528, 0.1763, 0.6229], ["O", 0.7524, 0.1774, 0.8476], ["O", 0.0277, 0.4542, 0.7423], ["O", 0.5175, 0.5003, 0.9628], ["O", 0.744, 0.38, 0.7174], ["In", 0.4554, 0.208, 0.7757], ["In", 0.6586, 0.5043, 0.8041], ["O", 0.8473, 0.1785, 0.9617], ["In", 0.1829, 0.6846, 0.9408], ["O", 0.5128, 0.5083, 0.6263], ["O", 0.3733, 0.5234, 0.8608], ["In", 0.1024, 0.0479, 0.8717], ["Y", 0.607, 0.9854, 0.7585], ["Y", 0.2703, 0.8496, 0.7099], ["O", 0.7422, 0.5165, 0.8424], ["O", 0.1423, 0.2589, 0.725], ["Y", 0.9148, 0.2344, 0.818], ["Y", 0.9556, 0.8491, 0.6567], ["O", 0.704, 0.8478, 0.7463], ["In", 0.6872, 0.5128, 0.9409], ["O", 0.6808, 0.3493, 0.6246], ["Y", 0.2428, 0.139, 0.7116], ["O", 0.8267, 0.1503, 0.6248], ["In", 0.9352, 0.1724, 0.713], ["In", 0.3063, 0.9988, 0.6445], ["O", 0.2898, 0.1509, 0.8496], ["In", 0.3557, 0.3262, 0.6502], ["Y", 0.1432, 0.5766, 0.781], ["O", 0.0173, 0.0091, 0.9627], ["O", 0.4799, 0.9931, 0.6254], ["Y", 0.0243, 0.1831, 0.6485], ["O", 0.6459, 0.8254, 0.6261], ["O", 0.6896, 0.3484, 0.9609], ["O", 0.1842, 0.6252, 0.6928], ["O", 0.0188, 0.543, 0.8636], ["O", 0.5285, 0.3561, 0.681], ["O", 0.3681, 0.0568, 0.685], ["In", 0.4691, 0.6578, 0.6481], ["O", 0.6157, 0.1644, 0.7842], ["O", 0.395, 0.9233, 0.8507], ["Y", 0.2864, 0.3406, 0.832], ["O", 0.2211, 0.0154, 0.9037], ["O", 0.0022, 0.4681, 0.6219], ["O", 0.3583, 0.194, 0.9623], ["O", 0.1814, 0.1556, 0.6701], ["O", 0.1675, 0.3416, 0.9609], ["O", 0.9447, 0.0001, 0.8994], ["Y", 0.8325, 0.8917, 0.9387], ["Y", 0.8019, 0.3464, 0.7605], ["O", 0.4414, 0.5519, 0.7395], ["O", 0.8043, 0.1601, 0.7433], ["O", 0.8423, 0.6877, 0.6256], ["O", 0.4881, 0.0032, 0.7267], ["O", 0.5424, 0.822, 0.6791], ["O", 0.7029, 0.1604, 0.6743], ["O", 0.3432, 0.6616, 0.9614], ["O", 0.5233, 0.6647, 0.9127], ["O", 0.8952, 0.5245, 0.667], ["O", 0.3159, 0.6677, 0.6256], ["In", 0.3923, 0.0096, 0.8892], ["O", 0.1559, 0.8304, 0.6214], ["Y", 0.1267, 0.6499, 0.6478], ["Y", 0.354, 0.4883, 0.9377], ["In", 0.2539, 0.9609, 0.8282], ["O", 0.9944, 0.9998, 0.6247], ["O", 0.69, 0.9846, 0.9177], ["Y", 0.6936, 0.5137, 0.652], ["Y", 0.6668, 0.1649, 0.9376], ["In", 0.5676, 0.1876, 0.7008], ["O", 0.4454, 0.2549, 0.7345], ["In", 0.7968, 0.8502, 0.785], ["O", 0.1709, 0.8393, 0.962], ["O", 0.4845, 0.8176, 0.791], ["O", 0.1598, 0.7496, 0.8081]]}, "structure_after_r2scan": {"lattice_angstrom": [[9.567, 5.524, 0.0], [-9.567, 5.524, 0.0], [0.0, 0.0, 47.903]], "sites_fractional": [["Ga", 0.9966, 0.4924, 0.5841], ["Ga", 0.1627, 0.8319, 0.5835], ["Ga", 0.9983, 0.9984, 0.5854], ["Ga", 0.17, 0.3336, 0.586], ["Ga", 0.3297, 0.6668, 0.5865], ["Ga", 0.3333, 0.1674, 0.5845], ["Ga", 0.5009, 0.5005, 0.5862], ["Ga", 0.6635, 0.8305, 0.5869], ["Ga", 0.4956, 0.9977, 0.5863], ["Ga", 0.6656, 0.3334, 0.5862], ["Ga", 0.8349, 0.6687, 0.5869], ["Ga", 0.831, 0.162, 0.585], ["N", 0.1635, 0.6634, 0.572], ["N", 0.3322, 0.9994, 0.5719], ["N", 0.1657, 0.1653, 0.5719], ["N", 0.3351, 0.5022, 0.5729], ["N", 0.4976, 0.8322, 0.5728], ["N", 0.5009, 0.3354, 0.5723], ["N", 0.6667, 0.6664, 0.5731], ["N", 0.8291, 0.9954, 0.5724], ["N", 0.6645, 0.1652, 0.573], ["N", 0.8326, 0.5007, 0.5725], ["N", 0.9967, 0.8327, 0.5715], ["N", 0.9997, 0.3265, 0.5718], ["Ga", 0.1667, 0.6661, 0.5314], ["Ga", 0.3338, 0.0002, 0.5313], ["Ga", 0.1663, 0.1665, 0.5316], ["Ga", 0.3338, 0.5005, 0.532], ["Ga", 0.4998, 0.8332, 0.5321], ["Ga", 0.5006, 0.3342, 0.5316], ["Ga", 0.6669, 0.6669, 0.5321], ["Ga", 0.8326, 0.999, 0.5317], ["Ga", 0.6662, 0.1665, 0.5319], ["Ga", 0.8331, 0.5007, 0.5318], ["Ga", 0.9989, 0.8331, 0.5313], ["Ga", 0.0003, 0.332, 0.5314], ["N", 0.0, 0.5, 0.5181], ["N", 0.1667, 0.8333, 0.5181], ["N", 0.0, 0.0, 0.5181], ["N", 0.1667, 0.3333, 0.5181], ["N", 0.3333, 0.6667, 0.5181], ["N", 0.3333, 0.1667, 0.5181], ["N", 0.5, 0.5, 0.5181], ["N", 0.6667, 0.8333, 0.5181], ["N", 0.5, 0.0, 0.5181], ["N", 0.6667, 0.3333, 0.5181], ["N", 0.8333, 0.6667, 0.5181], ["N", 0.8333, 0.1667, 0.5181], ["Ga", 0.0, 0.5, 0.4773], ["Ga", 0.1667, 0.8333, 0.4773], ["Ga", 0.0, 0.0, 0.4773], ["Ga", 0.1667, 0.3333, 0.4773], ["Ga", 0.3333, 0.6667, 0.4773], ["Ga", 0.3333, 0.1667, 0.4773], ["Ga", 0.5, 0.5, 0.4773], ["Ga", 0.6667, 0.8333, 0.4773], ["Ga", 0.5, 0.0, 0.4773], ["Ga", 0.6667, 0.3333, 0.4773], ["Ga", 0.8333, 0.6667, 0.4773], ["Ga", 0.8333, 0.1667, 0.4773], ["N", 0.1667, 0.6667, 0.4639], ["N", 0.3333, 1.0, 0.4639], ["N", 0.1667, 0.1667, 0.4639], ["N", 0.3333, 0.5, 0.4639], ["N", 0.5, 0.8333, 0.4639], ["N", 0.5, 0.3333, 0.4639], ["N", 0.6667, 0.6667, 0.4639], ["N", 0.8333, 1.0, 0.4639], ["N", 0.6667, 0.1667, 0.4639], ["N", 0.8333, 0.5, 0.4639], ["N", 0.0, 0.8333, 0.4639], ["N", 1.0, 0.3333, 0.4639], ["Ga", 0.1667, 0.6667, 0.4231], ["Ga", 0.3333, 1.0, 0.4231], ["Ga", 0.1667, 0.1667, 0.4231], ["Ga", 0.3333, 0.5, 0.4231], ["Ga", 0.5, 0.8333, 0.4231], ["Ga", 0.5, 0.3333, 0.4231], ["Ga", 0.6667, 0.6667, 0.4231], ["Ga", 0.8333, 1.0, 0.4231], ["Ga", 0.6667, 0.1667, 0.4231], ["Ga", 0.8333, 0.5, 0.4231], ["Ga", 0.0, 0.8333, 0.4231], ["Ga", 1.0, 0.3333, 0.4231], ["N", 0.0, 0.5, 0.4097], ["N", 0.1667, 0.8333, 0.4097], ["N", 0.0, 0.0, 0.4097], ["N", 0.1667, 0.3333, 0.4097], ["N", 0.3333, 0.6667, 0.4097], ["N", 0.3333, 0.1667, 0.4097], ["N", 0.5, 0.5, 0.4097], ["N", 0.6667, 0.8333, 0.4097], ["N", 0.5, 0.0, 0.4097], ["N", 0.6667, 0.3333, 0.4097], ["N", 0.8333, 0.6667, 0.4097], ["N", 0.8333, 0.1667, 0.4097], ["Ga", 0.0, 0.5, 0.3689], ["Ga", 0.1667, 0.8333, 0.3689], ["Ga", 0.0, 0.0, 0.3689], ["Ga", 0.1667, 0.3333, 0.3689], ["Ga", 0.3333, 0.6667, 0.3689], ["Ga", 0.3333, 0.1667, 0.3689], ["Ga", 0.5, 0.5, 0.3689], ["Ga", 0.6667, 0.8333, 0.3689], ["Ga", 0.5, 0.0, 0.3689], ["Ga", 0.6667, 0.3333, 0.3689], ["Ga", 0.8333, 0.6667, 0.3689], ["Ga", 0.8333, 0.1667, 0.3689], ["N", 0.1667, 0.6667, 0.3555], ["N", 0.3333, 1.0, 0.3555], ["N", 0.1667, 0.1667, 0.3555], ["N", 0.3333, 0.5, 0.3555], ["N", 0.5, 0.8333, 0.3555], ["N", 0.5, 0.3333, 0.3555], ["N", 0.6667, 0.6667, 0.3555], ["N", 0.8333, 1.0, 0.3555], ["N", 0.6667, 0.1667, 0.3555], ["N", 0.8333, 0.5, 0.3555], ["N", 0.0, 0.8333, 0.3555], ["N", 1.0, 0.3333, 0.3555], ["H", 0.3333, 1.0, 0.3342], ["H", 0.1667, 0.1667, 0.3342], ["H", 0.3333, 0.5, 0.3342], ["H", 0.5, 0.8333, 0.3342], ["H", 0.6667, 0.6667, 0.3342], ["H", 0.6667, 0.1667, 0.3342], ["H", 0.8333, 0.5, 0.3342], ["H", 0.0, 0.8333, 0.3342], ["H", 1.0, 0.3333, 0.3342], ["Ga", 0.0, 0.5025, 0.9995], ["Ga", 0.1681, 0.8348, 0.0009], ["Ga", 0.0037, 0.0039, 0.0012], ["Ga", 0.1651, 0.3318, 0.9996], ["Ga", 0.3363, 0.6659, 0.0011], ["Ga", 0.34, 0.1744, 0.9997], ["Ga", 0.5057, 0.5014, 0.0013], ["Ga", 0.6647, 0.833, 0.0022], ["Ga", 0.4971, 0.997, 0.9989], ["Ga", 0.6697, 0.3357, 0.9997], ["Ga", 0.8359, 0.6742, 0.9982], ["Ga", 0.8353, 0.1674, 1.0], ["N", 0.1688, 0.6674, 0.013], ["N", 0.3345, 0.0028, 0.013], ["N", 0.1699, 0.1699, 0.0137], ["N", 0.3348, 0.4984, 0.0131], ["N", 0.4979, 0.8336, 0.0142], ["N", 0.5055, 0.3359, 0.0141], ["N", 0.6699, 0.6685, 0.0142], ["N", 0.8353, 0.0016, 0.0137], ["N", 0.6659, 0.1659, 0.0125], ["N", 0.8356, 0.5059, 0.0124], ["N", 0.0016, 0.8351, 0.0134], ["N", 0.0009, 0.3364, 0.0132], ["Ga", 0.1668, 0.6666, 0.0541], ["Ga", 0.334, 0.0008, 0.0539], ["Ga", 0.1675, 0.1674, 0.0542], ["Ga", 0.3334, 0.4994, 0.0541], ["Ga", 0.4996, 0.8339, 0.0546], ["Ga", 0.5008, 0.3333, 0.0544], ["Ga", 0.6676, 0.6667, 0.0545], ["Ga", 0.8339, 0.0007, 0.0543], ["Ga", 0.6662, 0.1664, 0.0536], ["Ga", 0.8335, 0.5012, 0.0536], ["Ga", 0.9996, 0.833, 0.0542], ["Ga", 0.0003, 0.3339, 0.054], ["N", 0.0, 0.5, 0.0676], ["N", 0.1667, 0.8333, 0.0676], ["N", 0.0, 0.0, 0.0676], ["N", 0.1667, 0.3333, 0.0676], ["N", 0.3333, 0.6667, 0.0676], ["N", 0.3333, 0.1667, 0.0676], ["N", 0.5, 0.5, 0.0676], ["N", 0.6667, 0.8333, 0.0676], ["N", 0.5, 0.0, 0.0676], ["N", 0.6667, 0.3333, 0.0676], ["N", 0.8333, 0.6667, 0.0676], ["N", 0.8333, 0.1667, 0.0676], ["Ga", 0.0, 0.5, 0.1084], ["Ga", 0.1667, 0.8333, 0.1084], ["Ga", 0.0, 0.0, 0.1084], ["Ga", 0.1667, 0.3333, 0.1084], ["Ga", 0.3333, 0.6667, 0.1084], ["Ga", 0.3333, 0.1667, 0.1084], ["Ga", 0.5, 0.5, 0.1084], ["Ga", 0.6667, 0.8333, 0.1084], ["Ga", 0.5, 0.0, 0.1084], ["Ga", 0.6667, 0.3333, 0.1084], ["Ga", 0.8333, 0.6667, 0.1084], ["Ga", 0.8333, 0.1667, 0.1084], ["N", 0.1667, 0.6667, 0.1218], ["N", 0.3333, 1.0, 0.1218], ["N", 0.1667, 0.1667, 0.1218], ["N", 0.3333, 0.5, 0.1218], ["N", 0.5, 0.8333, 0.1218], ["N", 0.5, 0.3333, 0.1218], ["N", 0.6667, 0.6667, 0.1218], ["N", 0.8333, 1.0, 0.1218], ["N", 0.6667, 0.1667, 0.1218], ["N", 0.8333, 0.5, 0.1218], ["N", 0.0, 0.8333, 0.1218], ["N", 1.0, 0.3333, 0.1218], ["Ga", 0.1667, 0.6667, 0.1627], ["Ga", 0.3333, 1.0, 0.1627], ["Ga", 0.1667, 0.1667, 0.1627], ["Ga", 0.3333, 0.5, 0.1627], ["Ga", 0.5, 0.8333, 0.1627], ["Ga", 0.5, 0.3333, 0.1627], ["Ga", 0.6667, 0.6667, 0.1627], ["Ga", 0.8333, 1.0, 0.1627], ["Ga", 0.6667, 0.1667, 0.1627], ["Ga", 0.8333, 0.5, 0.1627], ["Ga", 0.0, 0.8333, 0.1627], ["Ga", 1.0, 0.3333, 0.1627], ["N", 0.0, 0.5, 0.176], ["N", 0.1667, 0.8333, 0.176], ["N", 0.0, 0.0, 0.176], ["N", 0.1667, 0.3333, 0.176], ["N", 0.3333, 0.6667, 0.176], ["N", 0.3333, 0.1667, 0.176], ["N", 0.5, 0.5, 0.176], ["N", 0.6667, 0.8333, 0.176], ["N", 0.5, 0.0, 0.176], ["N", 0.6667, 0.3333, 0.176], ["N", 0.8333, 0.6667, 0.176], ["N", 0.8333, 0.1667, 0.176], ["Ga", 0.0, 0.5, 0.2169], ["Ga", 0.1667, 0.8333, 0.2169], ["Ga", 0.0, 0.0, 0.2169], ["Ga", 0.1667, 0.3333, 0.2169], ["Ga", 0.3333, 0.6667, 0.2169], ["Ga", 0.3333, 0.1667, 0.2169], ["Ga", 0.5, 0.5, 0.2169], ["Ga", 0.6667, 0.8333, 0.2169], ["Ga", 0.5, 0.0, 0.2169], ["Ga", 0.6667, 0.3333, 0.2169], ["Ga", 0.8333, 0.6667, 0.2169], ["Ga", 0.8333, 0.1667, 0.2169], ["N", 0.1667, 0.6667, 0.2302], ["N", 0.3333, 1.0, 0.2302], ["N", 0.1667, 0.1667, 0.2302], ["N", 0.3333, 0.5, 0.2302], ["N", 0.5, 0.8333, 0.2302], ["N", 0.5, 0.3333, 0.2302], ["N", 0.6667, 0.6667, 0.2302], ["N", 0.8333, 1.0, 0.2302], ["N", 0.6667, 0.1667, 0.2302], ["N", 0.8333, 0.5, 0.2302], ["N", 0.0, 0.8333, 0.2302], ["N", 1.0, 0.3333, 0.2302], ["H", 0.3333, 1.0, 0.2515], ["H", 0.1667, 0.1667, 0.2515], ["H", 0.3333, 0.5, 0.2515], ["H", 0.5, 0.8333, 0.2515], ["H", 0.6667, 0.6667, 0.2515], ["H", 0.6667, 0.1667, 0.2515], ["H", 0.8333, 0.5, 0.2515], ["H", 0.0, 0.8333, 0.2515], ["H", 1.0, 0.3333, 0.2515], ["Y", 0.2396, 0.4699, 0.7118], ["In", 0.5039, 0.8206, 0.9364], ["O", 0.4388, 0.3385, 0.8036], ["O", 0.7758, 0.0069, 0.8006], ["O", 0.1881, 0.3276, 0.624], ["O", 0.1373, 0.9276, 0.7295], ["Y", 0.7539, 0.3626, 0.8758], ["O", 0.6543, 0.8278, 0.9646], ["O", 0.3232, 0.7954, 0.9078], ["O", 0.2526, 0.4693, 0.799], ["O", 0.9917, 0.3218, 0.6816], ["O", 0.263, 0.0282, 0.7886], ["Y", 0.5767, 0.9337, 0.828], ["In", 0.1908, 0.0199, 0.9451], ["Y", 0.23, 0.6078, 0.8749], ["O", 0.1725, 0.5034, 0.9144], ["O", 0.8516, 0.2753, 0.9058], ["O", 0.0523, 0.8536, 0.8502], ["In", 0.6382, 0.9839, 0.648], ["In", 0.1182, 0.8427, 0.7683], ["O", 0.008, 0.5126, 0.9604], ["In", 0.4471, 0.6094, 0.7799], ["O", 0.5705, 0.1749, 0.8965], ["Y", 0.8029, 0.0664, 0.8817], ["O", 0.6529, 0.8521, 0.8601], ["O", 0.1291, 0.8241, 0.6731], ["In", 0.9979, 0.3411, 0.9388], ["Y", 0.5865, 0.468, 0.7219], ["In", 0.8277, 0.3215, 0.646], ["O", 0.9299, 0.4202, 0.7994], ["Y", 0.9622, 0.648, 0.8325], ["O", 0.6764, 0.452, 0.7647], ["In", 0.9571, 0.4793, 0.7034], ["O", 0.3604, 0.4843, 0.676], ["O", 0.4939, 0.9833, 0.9602], ["O", 0.6227, 0.6637, 0.805], ["O", 0.6862, 0.5097, 0.8984], ["O", 0.8738, 0.991, 0.6847], ["O", 0.7174, 0.6522, 0.6901], ["Y", 0.5878, 0.6348, 0.8728], ["O", 0.8284, 0.6944, 0.9592], ["O", 0.2052, 0.7306, 0.7503], ["O", 0.0448, 0.1936, 0.8452], ["O", 0.9248, 0.7657, 0.7895], ["In", 0.6965, 0.8182, 0.7029], ["O", 0.3517, 0.174, 0.6225], ["O", 0.7425, 0.1651, 0.8472], ["O", 0.0209, 0.4434, 0.7419], ["O", 0.5124, 0.498, 0.9628], ["O", 0.74, 0.3735, 0.7173], ["In", 0.449, 0.197, 0.7753], ["In", 0.648, 0.4898, 0.8044], ["O", 0.8408, 0.1754, 0.9617], ["In", 0.1772, 0.6782, 0.9407], ["O", 0.5093, 0.5048, 0.6261], ["O", 0.3647, 0.5124, 0.8606], ["In", 0.0916, 0.0353, 0.8708], ["Y", 0.6019, 0.9748, 0.7587], ["Y", 0.2682, 0.8401, 0.7097], ["O", 0.7347, 0.5041, 0.8424], ["O", 0.1359, 0.2478, 0.7237], ["Y", 0.9036, 0.2208, 0.8172], ["Y", 0.9643, 0.8491, 0.6547], ["O", 0.6979, 0.8375, 0.7461], ["In", 0.6809, 0.5074, 0.9411], ["O", 0.6782, 0.3478, 0.6244], ["Y", 0.2366, 0.1279, 0.7107], ["O", 0.8248, 0.1487, 0.6245], ["In", 0.9281, 0.1646, 0.7127], ["In", 0.3098, 0.9977, 0.6442], ["O", 0.28, 0.1375, 0.849], ["In", 0.3505, 0.3206, 0.6499], ["Y", 0.1367, 0.5648, 0.7807], ["O", 0.0104, 0.004, 0.9624], ["O", 0.4802, 0.9894, 0.6252], ["Y", 0.0195, 0.178, 0.6483], ["O", 0.6418, 0.8213, 0.6256], ["O", 0.6819, 0.3421, 0.9609], ["O", 0.1802, 0.6178, 0.6923], ["O", 0.015, 0.5361, 0.8634], ["O", 0.5216, 0.3486, 0.6809], ["O", 0.3654, 0.0482, 0.685], ["In", 0.4651, 0.653, 0.6477], ["O", 0.6098, 0.1537, 0.784], ["O", 0.3842, 0.9085, 0.8508], ["Y", 0.2772, 0.3297, 0.8315], ["O", 0.2136, 0.0105, 0.9034], ["O", 0.9982, 0.4658, 0.6217], ["O", 0.3493, 0.191, 0.9618], ["O", 0.1748, 0.1411, 0.6688], ["O", 0.1613, 0.3366, 0.9608], ["O", 0.9361, 0.9921, 0.8987], ["Y", 0.8275, 0.8847, 0.9384], ["Y", 0.795, 0.3362, 0.7602], ["O", 0.4317, 0.5402, 0.7393], ["O", 0.7996, 0.1507, 0.7437], ["O", 0.8389, 0.6829, 0.6256], ["O", 0.4851, 0.9944, 0.7267], ["O", 0.539, 0.8162, 0.6788], ["O", 0.6988, 0.1561, 0.674], ["O", 0.3379, 0.6566, 0.9614], ["O", 0.5123, 0.6566, 0.9121], ["O", 0.8916, 0.5218, 0.6669], ["O", 0.3129, 0.6655, 0.6253], ["In", 0.3829, 0.0003, 0.8889], ["O", 0.1507, 0.8306, 0.6217], ["Y", 0.1252, 0.6458, 0.6474], ["Y", 0.3471, 0.4801, 0.9377], ["In", 0.2449, 0.9478, 0.8278], ["O", 0.9899, 0.9984, 0.6236], ["O", 0.6835, 0.978, 0.9178], ["Y", 0.6889, 0.5104, 0.6522], ["Y", 0.6603, 0.1593, 0.9375], ["In", 0.5635, 0.1804, 0.7009], ["O", 0.4379, 0.2431, 0.7342], ["In", 0.7905, 0.8389, 0.7846], ["O", 0.1659, 0.834, 0.9618], ["O", 0.4754, 0.8055, 0.791], ["O", 0.1517, 0.738, 0.8074]]}, "definitions": "The barrier for holes is the channel's valence edge less the insulator's, and that for electrons is the insulator's conduction edge less the channel's. By our own rule, the glass's valence edge passes over one filled level for every 20 anions, which in oxides usually puts it 0.2 to 0.7 eV under the highest, and with nitrogen can put it further. Its conduction edge passes over up to as many empty levels that are spread over fewer than ten atoms.", "run_times": ["r²SCAN and HSE06 on the channel's crystal (4 atoms): 11 s on 16 vCPUs (Intel Xeon).", "melt, quench and vibrations of the glass with PET-MAD, 6 runs (105 atoms): 1,667 to 2,089 s each on 4 vCPUs (AMD EPYC).", "r²SCAN relaxation of the glass in the DFT code, 6 runs (105 atoms): 110 to 444 s each on 16 vCPUs (AMD EPYC, Intel Xeon).", "levels of the glass in the DFT code, once with HSE06 and twice with dielectric-dependent PBE0, 6 runs (105 atoms): 221 to 501 s each on 16 vCPUs (AMD EPYC, Intel Xeon).", "melt and quench of the insulator on the channel with PET-MAD, 10 runs (287 atoms): 706 to 2,665 s each on 16 vCPUs (AMD EPYC, Intel Xeon).", "r²SCAN relaxation of the stack in the DFT code, 10 runs (377 atoms): 378 to 695 s each on 16 vCPUs (AMD EPYC)."]}